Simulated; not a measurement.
{"formula": "Mn5Ga", "space_group": "Cmmm", "property": "Bader charges", "method": {"name": "r²SCAN, with Bader's analysis of the density", "program": "our DFT code", "known_error": "In our tests on over 100 crystals, our DFT code's and VASP's mean charges of an element differed by 0.01 e in the median, and by about 0.3 e at most, in perchlorates, where our DFT code's match a calculation with all the electrons."}, "notes": ["Sites are numbered by element in the order of the structure's list, and are given only where an element's atoms differ by 0.05 e or more.", "A Bader charge is not an oxidation state: in a salt it's usually smaller, and in an alloy it also counts how the atoms share the space.", "Our own script averages the atoms' charges, and gives any maximum of the density on a bond between two like atoms of a non-metal or metalloid to those atoms.", "Electrons between the atoms, as in an electride, count as an atom's unless the density has a maximum there.", "The remaining notes are on the crystal's structure and ground state.", "r²SCAN can give a metal moments that are too large, or that the real one lacks, and can choose the wrong order.", "r²SCAN's large moments on Mn made several metals' volumes over 5% too large in our tests."], "structure": {"cell": {"a": 4.068, "b": 10.612, "c": 4.07}, "sites": [["Mn", "2a", 0, 0, 0], ["Mn", "4i", 0, 0.3345, 0], ["Mn", "4j", 0, 0.1685, 0.5], ["Ga", "2c", 0.5, 0, 0.5]], "relaxed_in": "r²SCAN", "starting_structure": "a calculated one from the Alexandria database"}, "values": {"mean_charges_e": {"Mn": 0.13, "Ga": -0.65}, "charges_of_unlike_sites_e": {"Mn1": 0.1, "Mn2": 0.15, "Mn3": 0.13}, "mean_basin_volumes_Å3": {"Mn": 14.1, "Ga": 17.4}}, "ground_state": {"method": "r²SCAN", "program": "our DFT code", "energy_above_hull_meV_per_atom": 16, "magnetic_order": "antiferromagnetic"}, "run_times": {"this_property": ["Our DFT code, r²SCAN single point with Bader charges (12 atoms, 486 k-points, spin-polarised): 23 s on 16 vCPUs (AMD EPYC)."]}}